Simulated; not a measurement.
{"property": "binding of a point defect to a dislocation", "host": "GaAs", "host_structure": "zinc-blende", "dislocation": "Lomer edge dislocation", "burgers_vector": "1/2⟨110⟩, 4.01 Å long", "line": "⟨110⟩", "glide_plane": "{001}", "core": "As core", "form": "5/7 ring (rings as seen along the line)", "defect": "Mg in place of Ga", "series": ["Substitutes for Ga, and its vacancy, at the Lomer edge dislocation (As core) in GaAs, by defect", "Mg in place of Ga at the dislocations of GaAs, by dislocation"], "definition": "The defect's energy in the perfect crystal less that at its best place found at the core, each over the same cell without it, so that a positive value means attraction. The defect is defined by the atoms added and removed, and may take any shape. The main value has the Fermi level 47% of the way up each method's own gap, which is about as near to the middle as the clean cores stay neutral in HSE06, and on each side the charge that HSE06 makes stable there, among those found. The cores' own bands keep their filling.", "cell": "A periodic cell of 560 atoms, 16.0 Å long along the line, has two straight dislocations of opposite sign. Each lies 20 Å from the nearest other, and the cell was strained to cancel its mean stress, except along the line. The two cores are chemically unlike, and can carry opposite charges, which shifts each one's electrostatic potential. One dislocation takes the defect.", "method": "Plane-wave PAW DFT in our DFT code, at 0 K, with no vibrations or spin–orbit coupling. Every run has a cutoff of 330 eV (the middle of its fade, and below the program's default for many elements), with our DFT code's larger frozen core for As, and Gaussian smearing of 0.01 eV. r²SCAN relaxed the structures, at its own lattice. The values in HSE06 and a dielectric-dependent r²SCAN hybrid (8.6% exact exchange, which is 1/ε∞ in r²SCAN) are single points on those. Each supercell's energy follows our DFT code's search for lower electronic states, magnetic ones included. The reference is a perfect supercell of 576 atoms with the same length along the line. Forces are under 0.02 eV/Å, at the k-point (¼, ¼, ¼). Charged cells have Kumagai and Oba's correction, with r²SCAN's static permittivity (a mean of 13.7), and the two cells are aligned by the potential at the atoms farthest from the cores. A charge counts only where our own test finds its carriers bound to the defect, and not spread through the cell or along a core. A carrier that only a hybrid's own relaxation would trap is missed.", "search": "At the core the learned potential PET-MAD made 56 relaxations, from unlike sites and from random leaps. At each charge of the main search another learned potential relaxed 36 starts. DFT relaxed 9 structures: the lowest of those and some sites picked for their strain or bonding, and at other charges its own lowest and some with a bond opened. The perfect crystal was searched likewise, with 3 in DFT.", "known_errors": "This kind of calculation missed its small check against measurements. In Si, r²SCAN binds neutral O 44% and neutral B 90% more strongly than measured, and neutral Au 53% more weakly, though measurements average over sites. A weaker check of sites, mostly against images of nitride alloys, passed with 9 of 10: in eight cases in GaN, AlN and diamond (four from one experiment) r²SCAN puts the solute on the observed side of the core, as its size alone would, and in GaN it picks the dislocation that gathers more Al, but not the one that gathers more Mg. Binding energies in other hosts, and the charge levels, are unchecked. In 15 repeats, a cell with 1.8 times the atoms changed r²SCAN's binding by 0.025 eV (3%) on average, and by up to 0.08 eV (20%) for a charged dopant in GaAs. In 5, a longer line changed it by 0.016 eV (1%) on average. In 29 random cases, two searches from different seeds, one twice as wide and neither with exchanges of atoms, gave main values within 0.05 eV in 25. For a vacancy and an interstitial in SiC they differed by 0.6 and 0.7 eV (19 and 66%). In 6 cases the energy at some charge differed by over 0.1 eV, so the other charges and the levels are less sure. On 67 bindings in 14 semiconductors, r²SCAN in VASP differed by 0.024 eV (2%) on average, and at most by 0.18 eV (43%), for Cu in InP. That leaves out five in which VASP ended in another spin state, and those in which it gave no value. In 58 tests of r²SCAN, PBEsol and RPBE on small cells, these settings gave forces within 0.5% of those at 600 eV with the default cores.", "doubts": ["A charged defect's binding here includes the electrostatic potential of a charged line, which depends on the distance to the other core, and in a real crystal on its screening.", "Some of these results are doubtful; see the notes after them."], "charge": {"at_the_core": -1, "in_the_perfect_crystal": -1}, "binding_energy_eV": {"r²SCAN": 1.23, "HSE06": 1.25, "dielectric-dependent r²SCAN hybrid": 1.28}, "agreement": "All find attraction. They span 0.05 eV, or 4% of their mean size.", "by_charge": {"+1": {"r²SCAN at the core": "leaves holes in a band", "r²SCAN in the perfect crystal": "leaves holes in a band"}, "0": {"r²SCAN at the core": "leaves holes in a band", "r²SCAN in the perfect crystal": "leaves holes in a band"}, "−1": {"r²SCAN at the core": "4 As at 2.62–2.73 Å, 0.0 μB", "r²SCAN in the perfect crystal": "4 As at 2.54 Å, 0.0 μB", "binding_eV": {"r²SCAN": 1.23, "HSE06": 1.25}}}, "charge_levels": {"about": "Transitions between the charges that count, in eV above the perfect crystal's valence edge, so with no shallow, hydrogen-like ones. HSE06 has only the charges that r²SCAN makes stable in or near its gap, at the core or in the crystal. The core's are given only within the window in which the clean core stays neutral, as judged by the clean array's bands and by opening a bond to trap two carriers.", "r²SCAN": {"crystal's_gap": 0.96, "in_the_perfect_crystal": "none found", "window": [0.24, 0.37], "at_the_core": "none found", "binding_eV_with_the_Fermi_level_at_the_window's_ends": [1.23, 1.23]}, "HSE06": {"crystal's_gap": 1.36, "in_the_perfect_crystal": "none found", "window": [0.28, 0.69], "at_the_core": "none found", "binding_eV_with_the_Fermi_level_at_the_window's_ends": [1.25, 1.25]}}, "by_place": {"about": "r²SCAN's binding at each unlike place that it relaxed, with the charge −1 there and in the perfect crystal. ", "columns": ["x from the core's middle (Å)", "y", "the clean site's volume (% over the crystal's)", "nearest atoms", "binding (eV)"], "rows": [[0.0, -3.1, 18.9, "4 As at 2.62–2.73 Å", 1.23], [2.8, -0.6, 7.7, "4 As at 2.56–2.69 Å", 0.83], [-5.5, 2.2, 0.1, "4 As at 2.50–2.59 Å", 0.4], [9.9, 8.0, 0.0, "4 As at 2.52–2.55 Å", 0.04, "between the dislocations"], [0.0, 5.7, -8.6, "4 As at 2.45–2.46 Å", -0.37]]}, "structures_in_r²SCAN": {"about": "Of the main states. Atoms are given in Å from the guest, with z along the line, and at the core y normal to {001}. The crystal's nearest neighbours are 2.45 Å apart. A Löwdin charge depends on its basis, and suits only a comparison of the two places.", "clean_core": {"period_ang": 4.01, "in_8.02_ang_of_line": {"rings_of_3_4_5_or_7_atoms": {"5": 4, "7": 4}, "atoms_without_their_four_usual_neighbours": {"As bonded to 1 As and 3 Ga": 4}}, "shortest_and_longest_bonds_ang": {"Ga–As": [2.36, 2.66], "As–As": [2.49, 2.49]}, "least_and_greatest_bond_angle_deg": [93, 127]}, "at_the_core": {"ang_from_the_core's_middle": 3.1, "side": "away from the extra half-plane (stretched)", "clean_site's_Voronoi_volume_percent_over_the_crystal's": 18.9, "clean_site's_neighbours": {"As": 4}, "electron's_potential_energy_at_the_clean_site_over_the_far_atoms'_eV": -0.63, "nearest_atoms": "4 As at 2.62–2.73 Å", "ang_off_its_site": 0.14, "host_atoms_that_moved_over_0.3_bonds": 0, "Lowdin_charge_e": 1.4, "moment_added_to_the_cell_muB": 0.0, "charge_correction_eV": 0.05, "atoms": ["Mg 0.00 0.00 0.00", "As 0.00 -1.67 -2.01", "As 0.00 -1.67 2.01", "As 2.42 1.27 0.00", "As -2.42 1.27 0.00", "Ga 0.00 -0.20 3.99", "Ga 0.00 -0.20 -3.99", "Ga -2.02 -3.15 2.03", "Ga 2.02 -3.15 2.02", "Ga 2.02 -3.15 -2.03", "Ga -2.03 -3.15 -2.03", "Ga 2.78 2.62 2.00", "Ga -2.78 2.62 -2.00", "Ga 2.78 2.62 -2.00", "Ga -2.78 2.62 2.00", "Ga 4.34 -0.27 0.00", "Ga -4.34 -0.27 0.00"]}, "in_the_perfect_crystal": {"nearest_atoms": "4 As at 2.54 Å", "ang_off_its_site": 0.0, "host_atoms_that_moved_over_0.3_bonds": 0, "Lowdin_charge_e": 1.43, "moment_added_to_the_cell_muB": 0.0, "charge_correction_eV": 0.05, "atoms": ["Mg 0.00 0.00 0.00", "As 1.20 -0.85 2.07", "As 1.20 -0.85 -2.07", "As -2.39 -0.85 0.00", "As 0.00 2.54 0.00", "Ga 0.03 -0.02 -4.01", "Ga 0.03 -0.02 4.01", "Ga -3.49 -0.02 -1.99", "Ga -1.14 3.30 -1.99", "Ga -3.49 -0.02 1.99", "Ga -1.14 3.30 1.99", "Ga -2.35 -3.27 0.00", "Ga 2.30 3.30 0.00", "Ga 3.47 -0.02 -2.03", "Ga 3.47 -0.02 2.03", "Ga 1.18 -3.27 -2.03", "Ga 1.18 -3.27 2.03"]}}, "notes_on_the_results": {"doubts": ["In r²SCAN the clean cell would itself take up charge at that Fermi level, so the neutral line isn't the true reference there.", "So whatever happens over about 5 Å from a core may owe more to the cell than to a lone dislocation."]}, "run_times": ["r²SCAN relaxation of the host alone in the dipole's cell, with a search for lower electronic states, in our DFT code (560 atoms): 49 s on one H200.", "a search of a defect's sites and shapes, with the learned potential PET-MAD, 2 runs (560 to 576 atoms): 258 to 307 s each on 16 vCPUs (AMD EPYC).", "r²SCAN relaxation of the defect in the dipole's cell, with a search for lower electronic states, in our DFT code, 9 runs (560 atoms): 41 to 117 s each on one H200.", "relaxations with a learned potential, and not DFT, 6 runs (560 to 576 atoms): 3 to 6 s each on one shared H100.", "HSE06 single point of the defect in the dipole's cell, with a search for lower electronic states, in our DFT code (560 atoms): 96 s on one H200.", "HSE06 single point of the host alone in the dipole's cell, with a search for lower electronic states, in our DFT code (560 atoms): 83 s on one H200.", "r²SCAN relaxation of carriers that the clean core traps, in the dipole's cell, with a search for lower electronic states, in our DFT code (560 atoms): 52 s on one H100.", "r²SCAN relaxation of carriers that the clean core traps, in the dipole's cell, with a search for lower electronic states, in our DFT code (560 atoms): 59 s on one H200.", "dielectric-dependent r²SCAN hybrid single point of the defect in the dipole's cell, with a search for lower electronic states, in our DFT code (560 atoms): 112 s on one H200.", "dielectric-dependent r²SCAN hybrid single point of the host alone in the dipole's cell, with a search for lower electronic states, in our DFT code (560 atoms): 116 s on one H200.", "r²SCAN relaxation of the host alone in the perfect supercell, with a search for lower electronic states, in our DFT code (576 atoms): 41 s on one H100.", "r²SCAN relaxation of the defect in the perfect supercell, with a search for lower electronic states, in our DFT code, 2 runs (576 atoms): 45 to 92 s each on one H200.", "r²SCAN relaxation of the defect in the perfect supercell, with a search for lower electronic states, in our DFT code (576 atoms): 62 s on one H100.", "HSE06 single point of the defect in the perfect supercell, with a search for lower electronic states, in our DFT code (576 atoms): 100 s on one H200.", "HSE06 single point of the host alone in the perfect supercell, with a search for lower electronic states, in our DFT code (576 atoms): 87 s on one H200.", "dielectric-dependent r²SCAN hybrid single point of the defect in the perfect supercell, with a search for lower electronic states, in our DFT code (576 atoms): 122 s on one H200.", "dielectric-dependent r²SCAN hybrid single point of the host alone in the perfect supercell, with a search for lower electronic states, in our DFT code (576 atoms): 114 s on one H200."]}